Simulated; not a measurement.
{"material": "amorphous SiO₂/largely crystalline HfO₂ with an oxide layer of 50% Po and 50% Zr", "family": "dipole layers between amorphous silica and largely crystalline hafnia", "design": {"dopant": "Zr", "codopant": "Po", "share": 50}, "added_cations_1e14_per_cm2": {"Po": 3.63, "Zr": 3.63}, "method": "Learned potentials made this structure. NEP89 quenched the two films, and PET-MAD relaxed them, and then, with every mass set to 25 u, melted the middle of the stack at 5000 K, held it at 3200 K for 4.5 ps, cooled it to 1400 K in 9 ps and then to 100 K, and relaxed it. r²SCAN at 500 eV (PAW, Γ point, dipole correction) then relaxed it for up to 12 steps, towards 0.12 eV/Å. Atoms tagged 0 stayed where the potentials put them, and those tagged 2 moved as one body. The undoped stacks' and crystalline oxides' values were calculated beforehand in the DFT code, with the same PAW files. A threshold shift is the vacuum step of a blank, which is the same stack with a layer of HfO₂, less this stack's.", "check_against_measurements": "This method missed its check: for six elements, differences between mean shifts were 0.32 V off, where 0.25 was allowed and predicting no change gives 0.44. That supports a large change's direction, and not its size. The other quantities are unchecked. No measured shift was compared for Po. No measured shift was compared for Zr.", "limits": "There is no silicon channel, gate metal or fixed charge, and the layer was put at the interface by hand. The potentials have no explicit long-range electrostatics. PET-MAD's energies favour large dipoles more than r²SCAN's do, so it probably exaggerates differences between layers. The slab's free faces can set its gap. The melt's height is fixed by an assumed volume for each oxide, which the added thickness mostly repeats.", "note": "This is one small glass. Its step scatters from glass to glass by 0.6 to 1.2 V, depending on the layer, so only the mean of many is a prediction. A state's shares are as the DFT code divides it among the atoms, and another division would give other shares.", "zero_of_the_shifts": "The blank only adds HfO₂ to HfO₂, which should shift nothing, yet its vacuum step lies 0.26 ± 0.05 V from that of the stack with no layer, for an unknown cause. So the zero of these shifts is unsure by about that much, and those from the blank were mostly more negative than the measured ones.", "threshold_shift_of_all_cells_V": {"mean": -0.656, "standard_error": 0.065, "cells": 125, "mean_from_the_stack_with_no_layer": -0.385}, "r2SCAN": {"vacuum_step_hafnia_less_silica_eV": -1.217, "slab_gap_eV": 3.491, "highest_filled_state_shares": {"O": 0.95, "Si": 0.0, "Hf": 0.04, "Zr": 0.0, "Po": 0.0}, "lowest_empty_state_shares": {"O": 0.44, "Si": 0.01, "Hf": 0.03, "Zr": 0.03, "Po": 0.49}, "threshold_shift_V": -0.428, "largest_force_left_eV_per_angstrom": 0.294, "dopants": {"Po": {"effective_coordination_number": 3.39, "oxygen_bond_angstrom": 2.04, "share_of_its_oxygens_on_Si": 0.36, "share_of_its_oxygens_on_Hf": 0.36}, "Zr": {"effective_coordination_number": 5.36, "oxygen_bond_angstrom": 2.073, "share_of_its_oxygens_on_Si": 0.27, "share_of_its_oxygens_on_Hf": 0.59}}, "Si_O_Si_bridges": 43, "oxygens_on_one_Si": 10, "O_O_bonds": 0}, "structure_from_the_learned_potentials": {"cell_angstrom": [10.5, 10.5, 30.0], "elements": "O O O O O O Si Si Si O O O Si O Si Si Si Si O O O O O Si O O O Si O O Si O O O Si O O O Si O O Si O O O O O Si Si O Si O O O O O Si O O Si O Si O Si Si Si O O Si O O O O Hf Hf O Hf Hf O O Hf O O O Hf O O O O O O O Hf O Hf O O O O O Hf Hf O O O Hf Hf Hf O Hf O Hf O O O Hf O Hf O O O O O Hf O O O O O Hf O O Hf O Hf O O O Hf O O Hf Hf O Zr O O O O O Zr O Po O Po Po O O O O O Zr O O Zr Po O O", "tags": "110011000000110100011000011101011011011011000001000010111000010101010111122221121222212121222121212221222112111121121212212111122212111111112212111111111111111111111111", "positions_angstrom": [[7.318, 3.869, 15.263], [3.128, 5.52, 10.927], [2.245, 6.961, 6.237], [9.739, 0.756, 5.451], [8.86, 9.102, 11.045], [6.35, 10.453, 10.836], [4.377, 3.445, 7.019], [8.325, 4.834, 6.799], [2.793, 5.748, 7.166], [3.972, 4.904, 6.386], [1.731, 2.239, 9.089], [9.006, 8.667, 5.778], [6.251, 3.263, 14.164], [7.303, 6.563, 11.998], [6.05, 4.673, 9.027], [3.314, 0.74, 11.533], [5.438, 9.182, 6.855], [8.047, 7.608, 6.576], [8.058, 1.578, 7.222], [2.111, 1.824, 11.565], [3.929, 7.979, 10.632], [2.16, 9.079, 7.988], [0.265, 2.458, 7.027], [9.608, 6.411, 8.81], [4.755, 3.789, 8.579], [7.002, 4.279, 10.317], [0.77, 5.602, 12.296], [10.249, 9.997, 11.254], [3.973, 8.956, 6.18], [5.933, 8.34, 15.989], [6.451, 1.424, 7.099], [2.676, 9.818, 12.081], [2.911, 4.767, 13.474], [10.213, 9.863, 7.658], [10.138, 4.873, 11.396], [0.3, 3.617, 10.678], [1.187, 9.284, 5.58], [5.484, 6.068, 9.638], [3.636, 4.788, 14.903], [9.506, 5.06, 7.912], [9.592, 5.995, 10.356], [2.39, 5.792, 12.345], [5.422, 9.258, 8.498], [1.712, 4.614, 7.637], [3.032, 2.526, 6.905], [6.487, 8.022, 6.449], [5.645, 2.652, 6.387], [3.975, 6.531, 9.936], [9.346, 2.083, 6.361], [3.34, 6.514, 8.478], [2.411, 8.58, 6.452], [6.914, 4.845, 7.646], [4.769, 3.564, 14.891], [8.411, 7.38, 8.184], [0.764, 9.414, 10.129], [3.248, 9.052, 14.803], [0.932, 2.152, 10.503], [0.404, 7.352, 8.581], [8.251, 6.157, 5.862], [1.647, 2.975, 7.66], [6.047, 0.08, 6.296], [3.62, 8.476, 12.154], [5.942, 1.275, 8.632], [7.305, 4.953, 11.812], [10.173, 9.781, 6.037], [5.409, 0.041, 9.529], [8.738, 3.546, 5.877], [3.916, 0.453, 10.058], [0.667, 8.96, 8.602], [4.384, 1.146, 12.643], [2.713, 7.298, 12.817], [2.675, 4.299, 16.12], [0.707, 1.58, 18.697], [2.067, 4.428, 23.017], [9.064, 4.422, 23.023], [0.315, 0.286, 22.725], [0.321, 7.011, 24.118], [7.299, 8.039, 20.41], [8.898, 9.5, 17.482], [7.318, 5.537, 22.738], [9.328, 0.694, 18.496], [7.318, 0.288, 22.732], [5.57, 5.868, 24.549], [0.3, 3.008, 22.534], [3.817, 1.758, 24.118], [0.436, 4.408, 18.991], [2.065, 0.618, 24.535], [2.158, 1.58, 20.755], [5.564, 3.056, 24.503], [2.042, 9.386, 20.887], [2.076, 8.311, 24.481], [3.834, 8.26, 22.53], [0.312, 1.76, 24.117], [9.041, 1.942, 16.962], [3.825, 7.013, 24.118], [7.363, 6.609, 18.491], [9.071, 8.308, 24.495], [8.969, 6.84, 20.602], [2.071, 5.871, 24.541], [2.059, 3.058, 24.484], [5.571, 9.673, 23.014], [0.171, 8.151, 20.387], [9.067, 0.613, 24.543], [3.82, 0.288, 22.723], [5.575, 8.31, 24.493], [7.442, 2.612, 20.438], [7.525, 8.09, 17.057], [5.57, 4.422, 23.026], [9.256, 1.676, 20.34], [3.751, 2.888, 20.455], [6.692, 9.057, 18.729], [3.843, 7.925, 20.353], [5.562, 0.613, 24.541], [3.898, 1.464, 18.731], [2.025, 6.926, 20.214], [7.314, 1.759, 24.125], [5.412, 3.94, 17.528], [9.066, 9.672, 23.016], [5.561, 1.686, 20.697], [9.074, 5.866, 24.547], [3.825, 3.009, 22.537], [9.024, 9.372, 20.778], [3.822, 5.535, 22.733], [2.146, 0.21, 19.304], [3.798, 9.4, 18.928], [5.363, 4.236, 20.742], [9.168, 4.934, 17.103], [9.058, 3.056, 24.501], [7.313, 3.006, 22.54], [2.069, 9.677, 23.01], [5.56, 9.442, 20.929], [0.317, 5.534, 22.732], [5.546, 0.183, 19.333], [2.11, 4.123, 21.0], [0.487, 2.913, 20.396], [9.195, 4.13, 20.904], [3.132, 3.965, 18.749], [0.896, 9.887, 16.038], [1.971, 5.755, 18.568], [9.121, 7.501, 15.945], [0.315, 8.259, 22.532], [7.323, 7.013, 24.125], [9.103, 5.341, 19.18], [7.324, 8.257, 22.535], [3.823, 2.914, 17.096], [7.285, 1.151, 18.902], [10.232, 1.088, 10.828], [6.287, 4.22, 12.854], [8.835, 4.444, 12.251], [10.463, 6.95, 18.629], [6.137, 0.03, 12.788], [3.998, 6.53, 18.597], [8.791, 8.022, 12.81], [3.114, 1.24, 16.065], [9.233, 3.534, 15.778], [2.102, 0.198, 14.658], [6.6, 1.73, 13.908], [4.294, 6.24, 15.225], [0.027, 9.641, 12.81], [4.993, 8.889, 12.848], [1.824, 7.008, 16.919], [0.136, 8.266, 16.952], [7.61, 9.361, 13.634], [0.532, 9.496, 18.808], [5.689, 5.271, 19.007], [3.942, 7.891, 16.375], [5.615, 6.896, 20.541], [7.452, 4.104, 19.142]]}, "structure_after_r2SCAN": {"cell_angstrom": [10.5, 10.5, 30.0], "elements": "O O O O O O Si Si Si O O O Si O Si Si Si Si O O O O O Si O O O Si O O Si O O O Si O O O Si O O Si O O O O O Si Si O Si O O O O O Si O O Si O Si O Si Si Si O O Si O O O O Hf Hf O Hf Hf O O Hf O O O Hf O O O O O O O Hf O Hf O O O O O Hf Hf O O O Hf Hf Hf O Hf O Hf O O O Hf O Hf O O O O O Hf O O O O O Hf O O Hf O Hf O O O Hf O O Hf Hf O Zr O O O O O Zr O Po O Po Po O O O O O Zr O O Zr Po O O", "tags": "110011000000110100011000011101011011011011000001000010111000010101010111122221121222212121222121212221222112111121121212212111122212111111112212111111111111111111111111", "positions_angstrom": [[7.319, 3.836, 15.152], [3.082, 5.482, 10.936], [2.245, 6.961, 6.237], [9.739, 0.756, 5.451], [8.834, 9.068, 10.996], [6.328, 10.426, 10.838], [4.377, 3.445, 7.019], [8.325, 4.834, 6.799], [2.793, 5.748, 7.166], [3.972, 4.904, 6.386], [1.731, 2.239, 9.089], [9.006, 8.667, 5.778], [6.228, 3.215, 14.091], [7.321, 6.531, 12.028], [6.05, 4.673, 9.027], [3.297, 0.669, 11.506], [5.438, 9.182, 6.855], [8.047, 7.608, 6.576], [8.058, 1.578, 7.222], [2.059, 1.717, 11.558], [3.89, 7.929, 10.622], [2.16, 9.079, 7.988], [0.265, 2.458, 7.027], [9.608, 6.411, 8.81], [4.755, 3.789, 8.579], [7.035, 4.274, 10.287], [0.722, 5.633, 12.301], [10.192, 10.001, 11.211], [3.973, 8.956, 6.18], [6.039, 8.197, 15.821], [6.451, 1.424, 7.099], [2.678, 9.738, 12.052], [2.793, 4.686, 13.482], [10.213, 9.863, 7.658], [10.123, 4.858, 11.396], [0.332, 3.605, 10.723], [1.187, 9.284, 5.58], [5.464, 6.035, 9.685], [3.642, 4.729, 14.848], [9.506, 5.06, 7.912], [9.579, 5.974, 10.351], [2.346, 5.759, 12.359], [5.422, 9.258, 8.498], [1.712, 4.614, 7.637], [3.032, 2.526, 6.905], [6.487, 8.022, 6.449], [5.645, 2.652, 6.387], [3.944, 6.482, 9.944], [9.346, 2.083, 6.361], [3.34, 6.514, 8.478], [2.411, 8.58, 6.452], [6.914, 4.845, 7.646], [4.717, 3.458, 14.781], [8.411, 7.38, 8.184], [0.753, 9.429, 10.122], [3.39, 9.16, 14.828], [0.911, 2.125, 10.488], [0.404, 7.352, 8.581], [8.251, 6.157, 5.862], [1.647, 2.975, 7.66], [6.047, 0.08, 6.296], [3.627, 8.407, 12.148], [5.942, 1.275, 8.632], [7.299, 4.93, 11.797], [10.173, 9.781, 6.037], [5.407, 0.037, 9.52], [8.738, 3.546, 5.877], [3.905, 0.433, 10.032], [0.667, 8.96, 8.602], [4.345, 1.061, 12.642], [2.721, 7.249, 12.855], [2.764, 4.322, 16.169], [0.823, 1.3, 18.47], [2.199, 4.088, 22.776], [9.196, 4.082, 22.782], [0.447, -0.054, 22.484], [0.452, 6.671, 23.877], [7.426, 7.711, 20.178], [8.987, 9.184, 17.308], [7.45, 5.197, 22.497], [9.441, 0.412, 18.264], [7.45, -0.052, 22.491], [5.701, 5.528, 24.308], [0.431, 2.668, 22.293], [3.948, 1.418, 23.877], [0.617, 4.14, 18.752], [2.197, 0.278, 24.294], [2.292, 1.259, 20.516], [5.696, 2.716, 24.261], [2.186, 9.061, 20.627], [2.207, 7.971, 24.24], [3.966, 7.92, 22.289], [0.443, 1.42, 23.876], [9.132, 1.667, 16.718], [3.957, 6.673, 23.876], [7.476, 6.289, 18.23], [9.203, 7.969, 24.254], [9.107, 6.519, 20.333], [2.203, 5.532, 24.3], [2.19, 2.718, 24.243], [5.702, 9.333, 22.772], [0.306, 7.834, 20.125], [9.199, 0.273, 24.302], [3.952, -0.052, 22.482], [5.707, 7.97, 24.252], [7.548, 2.323, 20.194], [7.622, 7.796, 16.832], [5.702, 4.082, 22.785], [9.365, 1.38, 20.093], [3.886, 2.575, 20.25], [6.8, 8.741, 18.516], [3.966, 7.625, 20.093], [5.694, 0.273, 24.3], [4.026, 1.192, 18.492], [2.174, 6.618, 19.875], [7.446, 1.419, 23.884], [5.582, 3.589, 17.305], [9.198, 9.332, 22.775], [5.687, 1.348, 20.483], [9.205, 5.526, 24.306], [3.956, 2.669, 22.296], [9.147, 9.043, 20.525], [3.954, 5.195, 22.492], [2.258, -0.075, 19.061], [3.916, 9.112, 18.641], [5.552, 3.885, 20.508], [9.398, 4.666, 16.812], [9.19, 2.716, 24.26], [7.444, 2.666, 22.299], [2.2, 9.337, 22.769], [5.665, 9.115, 20.681], [0.448, 5.194, 22.491], [5.677, -0.112, 19.103], [2.237, 3.775, 20.778], [0.611, 2.622, 20.159], [9.335, 3.82, 20.643], [3.363, 3.771, 18.611], [0.869, 9.718, 15.836], [2.105, 5.486, 18.173], [9.195, 7.312, 15.606], [0.446, 7.919, 22.291], [7.454, 6.673, 23.883], [9.251, 5.034, 18.906], [7.456, 7.918, 22.294], [3.898, 2.71, 16.939], [7.401, 0.857, 18.664], [10.171, 1.093, 10.763], [6.24, 4.167, 12.774], [8.825, 4.405, 12.25], [10.576, 6.668, 18.333], [6.114, -0.037, 12.787], [4.161, 6.306, 18.233], [8.799, 8.003, 12.766], [2.92, 1.258, 15.893], [9.219, 3.248, 15.53], [2.052, 0.082, 14.515], [6.61, 1.682, 13.864], [4.396, 6.135, 15.046], [-0.014, 9.676, 12.768], [5.018, 8.787, 12.811], [1.962, 6.906, 16.64], [0.207, 8.03, 16.689], [7.643, 9.334, 13.593], [0.652, 9.207, 18.574], [5.808, 4.95, 18.764], [4.06, 7.762, 16.257], [5.719, 6.564, 20.277], [7.593, 3.813, 18.881]]}, "run_times": ["melt and quench of 2 cells with the learned potential PET-MAD, 64 runs (168 atoms): 2,238 to 5,325 s each on 4 vCPUs (AMD EPYC, Intel Xeon).", "r²SCAN relaxation, 127 runs (168 atoms): 553 to 5,381 s each on 16 vCPUs (AMD EPYC, Intel Xeon).", "HSE06 single point, 4 runs (168 atoms): 785 to 1,457 s each on 16 vCPUs (AMD EPYC, Intel Xeon)."]}